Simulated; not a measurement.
{"formula": "Ag5SbSe4", "space_group": "Cmc2_1", "property": "relaxed structure and formation energy", "method": {"name": "r²SCAN", "program": "dft", "known_error": "On compounds other than oxides and halides in our tests, it missed measured formation enthalpies by 0.06 eV per atom and volumes by 1.6% on average. Its competing phases and elements may have used any of our builds. Put on one zero, their energies agreed within 0.13 meV per atom in nine of ten, but about one magnetic run in fifty ended in another state."}, "notes": ["The values with spin–orbit coupling rest on a further run, with no atom moved. All the others leave it out.", "The hull is built from a list of measured and predicted phases of these elements, in the same method. Most of those were relaxed by a learned potential and then loosely by DFT, which in a few left the potential's cell as it was.", "In our tests the cohesive energies of 22 transition metals missed by 0.4 eV per atom on average, and a compound carries its elements' errors in proportion.", "A label such as Ag1 counts that element's sites, in the structure's order.", "The formation energy is relative to fcc Ag, rhombohedral Sb and trigonal Se.", "Our list of phases has no other structure of this formula, so none was compared.", "r²SCAN puts Cu's and Ag's filled d levels too high, so such a compound's gap is typically 0.6 to 1.1 eV too narrow, and can close."], "caution": "Some of these results are doubtful; see the notes after them.", "structure": {"cell": {"a": 8.112, "b": 12.874, "c": 9.038}, "sites": [["Ag", "4a", 0, 0.1433, 0], ["Ag", "8b", 0.1787, 0.3853, 0.1706], ["Ag", "8b", 0.1856, 0.0508, 0.3686], ["Sb", "4a", 0, 0.3167, 0.5701], ["Se", "4a", 0, 0.0262, 0.6537], ["Se", "4a", 0, 0.4909, 0.9751], ["Se", "8b", 0.236, 0.2599, 0.3955]], "relaxed_in": "r²SCAN", "before_relaxation": {"source": "a calculated one from the Open Quantum Materials Database", "space_group": "Cmc2_1", "cell": {"a": 8.167, "b": 12.976, "c": 8.796}, "sites": [["Ag", "4a", 0, 0.1476, 0], ["Ag", "8b", 0.1785, 0.3828, 0.1478], ["Ag", "8b", 0.1861, 0.0571, 0.337], ["Sb", "4a", 0, 0.3219, 0.5642], ["Se", "4a", 0, 0.0334, 0.6286], ["Se", "4a", 0, 0.4899, 0.9478], ["Se", "8b", 0.2364, 0.262, 0.3838]]}}, "values": {"formation_energy_eV_per_atom": -0.176, "energy_above_hull_meV_per_atom": 0, "cohesive_energy_eV_per_atom": 2.88, "band_gap_eV": 0.46, "gap_is_direct": true, "least_direct_gap_eV": 0.46, "density_g_per_cm3": 6.87, "volume_Å3_per_atom": 23.6, "magnetic_order": "none", "formation_energy_with_spin_orbit_eV_per_atom": -0.172, "band_gap_with_spin_orbit_eV": 0.45, "least_direct_gap_with_spin_orbit_eV": 0.45, "dimensions_of_bonding": 3, "is_polar": true, "nearest_neighbours_Å": {"Ag–Se": 2.59, "Sb–Se": 2.59}, "neighbours": {"Ag1": "4 Se (1 at 2.59, 2 at 2.65 and 1 at 3.47 Å) and 2 Ag at 3.15 Å [AgSe₄, with angles of 83, 97, 108 and 126°]", "Ag2": "5 Se at 2.64 to 3.50 Å and 3 Ag (1 at 2.90, 1 at 2.99 and 1 at 3.06 Å)", "Ag3": "4 Se at 2.65 to 3.00 Å and 4 Ag at 2.99 to 3.15 Å", "Sb": "3 Se (2 at 2.59 and 1 at 2.62 Å) [SbSe₃ trigonal pyramid]", "Se1": "8 Ag (7 at 2.59 to 3.00 and 1 at 3.47 Å)", "Se2": "1 Sb at 2.62 Å and 6 Ag (2 at 2.66, 2 at 2.78 and 2 at 3.50 Å)", "Se3": "1 Sb at 2.59 Å and 4 Ag (3 at 2.64 to 2.73 and 1 at 3.19 Å)"}, "shortest_distances_of_other_pairs_Å": {"Ag–Sb": 3.79}, "lowest_mixture_of_other_formulas": [{"formula": "Ag2Se", "space_group": "P2_12_12_1", "share_of_atoms": 0.6, "formation_energy_eV_per_atom": -0.132, "structure_is_from": "the Materials Project"}, {"formula": "AgSbSe2", "space_group": "C2/c", "share_of_atoms": 0.4, "formation_energy_eV_per_atom": -0.242, "structure_is_by_analogy": true}], "energy_above_that_mixture_meV_per_atom": 0}, "notes_on_the_results": {"notes": ["DFT reaches this structure both by itself and after a learned potential has taken the relaxation's first steps. No distortion of lower symmetry was looked for, except any that an order of spins or orbitals brings, so the crystal may be unstable against one.", "With a gap as narrow as this crystal's, r²SCAN can put the wrong valley lowest, as it does in Ge.", "Through its 4 Se, Ag1 shares edges with 4 Ag, and corners with 12 Ag (Ag–Se–Ag 80 to 148°) and 2 Sb. Through its 5 Se, Ag2 shares a face with 1 Ag, edges with 3 Ag and 1 Sb, and corners with 14 Ag (Ag–Se–Ag 80 to 177°) and 2 Sb. Through its 4 Se, Ag3 shares a face with 1 Ag, edges with 3 Ag, and corners with 13 Ag (Ag–Se–Ag 94 to 163°) and 2 Sb. Through its 3 Se, Sb shares edges with 2 Ag, and corners with 10 Ag.", "The relaxed crystal is itself among the listed phases, one built by analogy.", "No moments survive from a start with parallel spins.", "The band gap is direct, at Γ."]}, "run_times": {"relaxation_and_ground_state": ["The learned potential PET-MAD, first guess at the structure, which DFT may not use (20 atoms): 17 s on 4 vCPUs (AMD EPYC).", "r²SCAN single point, 4 runs (20 atoms): from 27 s (36 k-points) to 58 s (96 k-points) on 4 vCPUs (AMD EPYC), summing to 3.2 min.", "r²SCAN single point, 2 runs (20 atoms, 128 k-points): 24 to 25 s each on 16 vCPUs (AMD EPYC).", "r²SCAN relaxation, 2 runs (20 atoms): 18 s (3×3×3 k-mesh, 7 steps) and 32 s (48 k-points, 8 steps) on 16 vCPUs (AMD EPYC).", "r²SCAN single point with band energies (20 atoms, 48 k-points, bands at 63 k-points): 32 s on 16 vCPUs (AMD EPYC).", "r²SCAN single point with band energies (20 atoms, 48 k-points, bands at 4 k-points): 37 s on 4 vCPUs (AMD EPYC).", "r²SCAN+SOC single point with band energies (20 atoms, 36 k-points, bands at 11 k-points): 47 s on 16 vCPUs (AMD EPYC).", "Together these used 64 vCPU-minutes."]}}